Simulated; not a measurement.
{"formula": "Ni3Pd2Pt3", "space_group": "C2/m", "property": "magnetic ground state among collinear orders", "method": {"name": "r²SCAN", "program": "dft", "known_error": "On metals of V to Ni other than oxides and halides in our tests, it told rightly whether a magnet has a net moment or is an antiferromagnet in 82 of 96, made strong magnets' net moments 14% too large on average, and gave moments to 13 of 22 that have no magnetic order. Its competing phases and elements may have used any of our builds. Put on one zero, their energies agreed within 0.13 meV per atom in nine of ten, but about one magnetic run in fifty ended in another state."}, "notes": ["The moments are spins alone, and a site's is that within a sphere whose radius is about 0.4 of its atom's shortest bond.", "A label such as Ni1 counts that element's sites, in the structure's order.", "The values with spin–orbit coupling rest on a further run, with no atom moved and the spins started along c. All the others leave it out.", "Moments that are too large can reverse the polarisation's sign, as they do in iron.", "In our tests r²SCAN made most magnetic metals' net moments too large, a few by over half. A weak moment can be several times too large, and even a large one may not be real."], "caution": "Some of these results are doubtful; see the notes after them.", "values": {"magnetic_order": "ferromagnetic", "kind_of_order_is_decided_in_this_method": true, "net_moment_μB_per_formula_unit": 4.42, "magnetisation_T": 0.47, "site_moments_μB": {"Ni1": 1.07, "Ni2": 1.07, "Pd": 0.27, "Pt1": 0.35, "Pt2": 0.32}, "spin_polarisation_at_fermi_level_percent": -49, "with_spin_orbit": {"sizes_of_spin_moments_μB": {"Ni": 1.04, "Pd": 0.24, "Pt": 0.3}, "net_spin_moment_μB_per_formula_unit": 4.21}, "without_it_on_the_same_k_points": {"sizes_of_spin_moments_μB": {"Ni": 1.06, "Pd": 0.25, "Pt": 0.31}, "net_spin_moment_μB_per_formula_unit": 4.33}, "list_of_orders": [{"order": "parallel spins", "energy_meV_per_magnetic_atom": 0}, {"order": "spins opposed in none of the Ni2–Ni2 pairs at 2.67 Å, none of the Ni1–Ni2 pairs at 2.70 Å, all of the Ni2–Ni2 pairs at 3.85 Å and all of the Ni1–Ni2 pairs at 4.71 Å", "energy_meV_per_magnetic_atom": 37}, {"order": "spins opposed in none of the Ni2–Ni2 pairs at 2.67 Å, half of the Ni1–Ni2 pairs at 2.70 Å, 1/4 of the Ni2–Ni2 pairs at 3.85 Å and 1/4 of the Ni1–Ni2 pairs at 4.71 Å", "energy_meV_per_magnetic_atom": 74}, {"order": "spins opposed in all of the Ni2–Ni2 pairs at 2.67 Å, half of the Ni1–Ni2 pairs at 2.70 Å, half of the Ni2–Ni2 pairs at 3.85 Å and none of the Ni1–Ni2 pairs at 4.71 Å", "energy_meV_per_magnetic_atom": 84}]}, "structure": {"cell": {"a": 5.334, "b": 10.915, "c": 4.588, "beta": 124.33}, "sites": [["Ni", "2a", 0, 0, 0], ["Ni", "4h", 0, 0.3776, 0.5], ["Pd", "4g", 0, 0.2504, 0], ["Pt", "2b", 0, 0.5, 0], ["Pt", "4h", 0, 0.1224, 0.5]], "relaxed_in": "r²SCAN", "starting_structure": "a calculated one from the Alexandria database"}, "ground_state": {"method": "r²SCAN", "program": "dft", "energy_above_hull_meV_per_atom": 49}, "notes_on_the_results": {"notes": ["By their coarse meshes of k-points, the list's energies can be several meV off.", "The polarisation is averaged over about 0.1 eV, and is negative since it favours the minority spin.", "This is the lowest state found from 16 collinear starts. The list's distances and energies, per Ni, are from rougher runs with fewer k-points, on the structure relaxed from parallel spins. With the two compared states relaxed and with the full k-points, the best other state lies 35 meV per Ni higher. The list leaves out further states, from +93 up."]}}